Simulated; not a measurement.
{"formula": "Rb6I3Br2Cl", "space_group": "C2/m", "property": "refractive index and optical absorption", "method": {"name": "r²SCAN+rVV10 by independent particles, moved to HSE06's gap, without excitons, local fields, phonons or spin–orbit coupling", "program": "dft", "known_error": "In our tests on 54 crystals with direct gaps over 1.2 eV, it missed the refractive index measured below the gap by 3% on average, while Abbe numbers were about a quarter too high, and absorption near the edge was often only half the measured."}, "notes": ["If p, d or f levels of I form a band edge, spin–orbit coupling mixes them, which can shrink the spread between polarisations.", "The onsets rest on HSE06's gap, which is too narrow in such halides, and leave out excitons, which lower a real edge and so take back part of that error. In our tests on five, that gap lay from 1.5 eV under the measured edge of absorption to 0.3 above it.", "The remaining notes are on the crystal's structure and ground state.", "The gap of a halide in r²SCAN+rVV10 is typically 25 to 35% too narrow, by our tests.", "With spin–orbit coupling a gap in r²SCAN+rVV10 is usually too narrow, so it needn't be nearer the real one than the gap without."], "caution": "Some of these results are doubtful; see the notes after them.", "structure": {"cell": {"a": 21.654, "b": 4.958, "c": 9.944, "beta": 103.46}, "sites": [["Rb", "4i", 0.1588, 0, 0.591], ["Rb", "4i", 0.1709, 0, 0.0735], ["Rb", "4i", 0.4973, 0, 0.2686], ["I", "2a", 0, 0, 0], ["I", "4i", 0.3316, 0, 0.6653], ["Br", "4i", 0.3345, 0, 0.1681], ["Cl", "2c", 0, 0, 0.5]], "relaxed_in": "r²SCAN+rVV10", "starting_structure": "a calculated one from the Alexandria database"}, "values": {"refractive_index_at_long_wavelengths": 1.65, "electronic_permittivity": 2.73, "refractive_index_at_589_nm": 1.68, "birefringence_at_long_wavelengths": 0.005, "birefringence_at_589_nm": 0.005, "abbe_number": 32, "onset_of_direct_absorption_at_1_per_μm_eV": 4.92, "onset_above_band_gap_eV": 0.05, "onset_of_direct_absorption_at_10_per_μm_eV": 6.0, "direct_absorption_at_589_nm_per_μm": 0, "efficiency_of_an_ideal_solar_cell_0.5_μm_thick_by_direct_absorption_percent": 0.0}, "ground_state": {"method": "r²SCAN+rVV10", "program": "dft", "energy_above_hull_meV_per_atom": 11, "magnetic_order": "none"}, "notes_on_the_results": {"notes": ["Every transition is moved up by 0.55 eV, which makes the least direct gap 4.87 eV, as in HSE06. That is also its band gap.", "The transition across r²SCAN+rVV10's least direct gap, at Γ, is allowed: its Kane energy 2|p|²/m is 2.80 eV, as a mean over polarisations. That is summed over the 2 transitions within about 0.03 eV of the lowest.", "Some polarisation reaches 1 per μm at 4.89 eV, and at 5.18 eV all of them do, a spread of 0.29 eV. The first polarisation lies along b and the last at 35° from c, 90° apart.", "Up to 12 eV, the mean ε₂, smoothed by 0.1 eV, has peaks of 3.8 at 7.3 eV and 4.7 at 9.3 eV.", "Spin–orbit coupling, which is left out, narrows the least direct gap by 0.33 eV, and may move the onsets by as much."]}, "run_times": {"this_property": ["HSE06 single point with band energies (12 atoms, 15 k-points, bands at 5 k-points): 34 s on 16 vCPUs (Intel Xeon).", "r²SCAN+rVV10 single point with independent-particle optics (12 atoms, 36 k-points, 149 bands, k·p interpolation between the k-points): 1.8 min on 4 vCPUs (Intel Xeon).", "r²SCAN+rVV10 single point with independent-particle optics (12 atoms, 36 k-points, 1 k-point for the optics, 39 empty bands): 54 s on 4 vCPUs (Intel Xeon).", "Together these used 20 vCPU-minutes."]}}